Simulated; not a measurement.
{"formula": "AuIrSe2", "space_group": "R-3m", "property": "Mössbauer parameters", "of": {"nucleus": "197Au"}, "method": {"name": "r²SCAN", "program": "dft", "known_error": "Those of linear gold(I) were 11 to 38% too small, and those of square-planar gold(III) up to 1.9 mm/s off, most of all where the measured one is near zero."}, "notes": ["Spin–orbit coupling is left out, which can move the gradients at and beside Au and Ir. In our tests it moved some heavy elements' by next to nothing, and Bi's in Bi₂Se₃ by over half."], "structure": {"cell": {"a": 3.751, "c": 21.899}, "sites": [["Au", "3a", 0, 0, 0], ["Ir", "3b", 0, 0, 0.5], ["Se", "6c", 0, 0, 0.1107]], "relaxed_in": "r²SCAN", "starting_structure": "a calculated one from the Alexandria database"}, "values": {"sites": {"Au": {"isomer_shift_mm_per_s": null, "quadrupole_splitting_mm_per_s": -4.52, "Vzz_1e21_V_per_m2": -42.6, "asymmetry": 0, "Vzz_axis": "along c (towards a neighbouring Se)"}}}, "ground_state": {"method": "r²SCAN", "program": "dft", "energy_above_hull_meV_per_atom": 36, "magnetic_order": "none"}, "notes_on_the_results": {"notes": ["The parameters are for atoms at rest. Velocities are for the γ ray of 77.3 keV. The splitting has the sign of eQVzz, for the ground level's tabulated quadrupole moment Q of +547 mb (Stone, IAEA, INDC(NDS)-0833, 2021).", "At Au the isomer shift comes out as +2.27 mm/s.", "By Löwdin's projections in the DFT code, Au's d orbitals hold 9.72 electrons, and dxy + dx²−y² − (dxz + dyz)/2 − dz² is +0.22, with z along the axis of Vzz. These counts move charge from anions to cations, so they compare only between sites with like neighbours, and to about 0.03 electron. A positive imbalance makes Vzz more positive, but uneven p orbitals, which aren't counted, often outweigh it.", "The isomer shift is against a source in Pt, from the density at the nucleus by a straight line that is fitted to the measured shifts of 12 sites. It misses those by nearly a fifth of their range, so the shift isn't given as a value.", "The remaining notes are on the crystal's structure and ground state.", "At its size, the gap in r²SCAN is typically 20 to 40% too narrow, by our tests, and can be under half the real one."]}, "run_times": {"this_property": ["r²SCAN single point with electric field gradients (4 atoms, 400 k-points): 8 s on 4 vCPUs (Intel Xeon).", "r²SCAN single point (4 atoms, 400 k-points): 6 s on 4 vCPUs (AMD EPYC).", "Together these used 56 vCPU-seconds."]}}